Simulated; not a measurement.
{"material": "amorphous SiO₂/largely crystalline HfO₂ with an oxide layer of 75% Ag and 25% Be", "family": "dipole layers between amorphous silica and largely crystalline hafnia", "design": {"dopant": "Be", "codopant": "Ag", "share": 75}, "added_cations_1e14_per_cm2": {"Ag": 5.44, "Be": 1.81}, "method": "Learned potentials made this structure. NEP89 quenched the two films, and PET-MAD relaxed them, and then, with every mass set to 25 u, melted the middle of the stack at 5000 K, held it at 3200 K for 4.5 ps, cooled it to 1400 K in 9 ps and then to 100 K, and relaxed it. r²SCAN at 500 eV (PAW, Γ point, dipole correction) then relaxed it for up to 12 steps, towards 0.12 eV/Å. Atoms tagged 0 stayed where the potentials put them, and those tagged 2 moved as one body. The undoped stacks' and crystalline oxides' values were calculated beforehand in the DFT code, with the same PAW files. A threshold shift is the vacuum step of a blank, which is the same stack with a layer of HfO₂, less this stack's.", "check_against_measurements": "This method missed its check: for six elements, differences between mean shifts were 0.32 V off, where 0.25 was allowed and predicting no change gives 0.44. That supports a large change's direction, and not its size. The other quantities are unchecked. No measured shift was compared for Ag. No measured shift was compared for Be.", "limits": "There is no silicon channel, gate metal or fixed charge, and the layer was put at the interface by hand. The potentials have no explicit long-range electrostatics. PET-MAD's energies favour large dipoles more than r²SCAN's do, so it probably exaggerates differences between layers. The slab's free faces can set its gap. The melt's height is fixed by an assumed volume for each oxide, which the added thickness mostly repeats.", "note": "This is one small glass. Its step scatters from glass to glass by 0.6 to 1.2 V, depending on the layer, so only the mean of many is a prediction. A state's shares are as the DFT code divides it among the atoms, and another division would give other shares.", "zero_of_the_shifts": "The blank only adds HfO₂ to HfO₂, which should shift nothing, yet its vacuum step lies 0.26 ± 0.05 V from that of the stack with no layer, for an unknown cause. So the zero of these shifts is unsure by about that much, and those from the blank were mostly more negative than the measured ones.", "threshold_shift_of_all_cells_V": {"mean": -0.872, "standard_error": 0.078, "cells": 122, "mean_from_the_stack_with_no_layer": -0.612}, "r2SCAN": {"vacuum_step_hafnia_less_silica_eV": -1.05, "slab_gap_eV": 1.519, "highest_filled_state_shares": {"Si": 0.02, "O": 0.38, "Hf": 0.02, "Ag": 0.58, "Be": 0.0}, "lowest_empty_state_shares": {"Si": 0.03, "O": 0.32, "Hf": 0.01, "Ag": 0.64, "Be": 0.0}, "threshold_shift_V": -0.867, "largest_force_left_eV_per_angstrom": 0.082, "dopants": {"Ag": {"effective_coordination_number": 2.57, "oxygen_bond_angstrom": 2.239, "share_of_its_oxygens_on_Si": 0.69, "share_of_its_oxygens_on_Hf": 0.46}, "Be": {"effective_coordination_number": 2.91, "oxygen_bond_angstrom": 1.555, "share_of_its_oxygens_on_Si": 0.33, "share_of_its_oxygens_on_Hf": 0.83}}, "Si_O_Si_bridges": 41, "oxygens_on_one_Si": 14, "O_O_bonds": 0}, "structure_from_the_learned_potentials": {"cell_angstrom": [10.5, 10.5, 28.0], "elements": "Si Si O O Si O Si O O O O O Si O O O Si O O O O Si O O Si O O O O O Si O O O O O O Si O O Si O O O Si O O O O O O Si O Si O O O Si O Si Si O Si Si Si Si Si O Si O Si O O O O Hf O Hf O O Hf O O Hf Hf Hf O Hf Hf O Hf O O O O O O O O Hf Hf O O O Hf Hf O Hf O O O O O Hf O O Hf Hf O O O Hf O O O O O Hf O O O Hf Hf O O O O Hf Hf Hf O O O O O Ag Ag O Ag Be Be Ag Ag O O O Ag", "tags": "1110110010101001010011110011100110001110111001110010000001111010000001102221222211111211211112222121222122122211211222111121112111222122112121211111111111111", "positions_angstrom": [[9.991, 7.426, 11.569], [10.054, 4.432, 11.27], [9.596, 7.506, 9.957], [8.092, 8.083, 7.656], [0.216, 2.856, 8.931], [8.561, 7.559, 12.326], [3.524, 4.917, 7.681], [3.116, 3.634, 6.737], [2.839, 8.133, 9.711], [4.098, 6.416, 5.189], [4.18, 3.182, 11.47], [0.769, 2.7, 5.76], [0.371, 0.146, 10.04], [2.774, 8.664, 6.159], [2.64, 6.227, 7.322], [7.625, 1.243, 9.59], [5.498, 5.743, 5.822], [0.265, 4.228, 9.784], [1.29, 6.825, 5.234], [4.812, 10.078, 5.753], [1.945, 5.286, 17.142], [4.735, 3.483, 10.025], [0.586, 8.227, 12.405], [1.943, 0.073, 10.588], [6.309, 0.128, 5.948], [5.06, 5.32, 7.328], [6.144, 8.27, 13.067], [4.585, 5.921, 17.077], [3.565, 4.439, 9.234], [6.863, 2.955, 7.391], [2.055, 2.389, 6.716], [5.178, 2.169, 9.142], [0.11, 3.315, 12.25], [10.346, 6.828, 7.575], [1.585, 2.335, 8.274], [8.13, 5.674, 8.669], [9.513, 10.114, 10.785], [7.962, 0.189, 10.787], [7.578, 0.99, 12.149], [6.619, 6.899, 5.765], [9.325, 9.491, 15.257], [10.347, 1.671, 9.923], [6.705, 6.736, 10.763], [3.594, 10.123, 8.188], [2.75, 7.057, 5.928], [8.444, 4.624, 11.082], [6.097, 4.388, 9.965], [7.095, 9.301, 10.801], [6.418, 1.572, 5.188], [9.166, 7.465, 5.334], [0.11, 5.894, 11.728], [3.431, 10.082, 6.582], [10.021, 4.987, 5.823], [7.791, 7.989, 6.048], [2.642, 0.963, 6.218], [6.151, 4.342, 5.214], [6.517, 0.387, 7.532], [5.957, 5.591, 16.323], [0.836, 9.786, 8.694], [2.421, 9.604, 9.276], [7.384, 0.79, 13.736], [9.66, 3.036, 7.743], [7.362, 5.332, 10.101], [9.029, 7.041, 8.495], [10.364, 6.546, 5.964], [6.956, 3.012, 5.758], [6.589, 1.735, 8.418], [8.534, 3.008, 5.361], [9.867, 3.431, 6.169], [10.185, 8.158, 15.002], [7.096, 8.002, 11.81], [7.341, 9.453, 5.495], [6.027, 7.388, 22.806], [8.419, 9.137, 20.798], [3.219, 0.387, 22.753], [3.438, 1.973, 18.54], [5.698, 2.138, 20.995], [9.836, 0.384, 21.284], [6.026, 0.388, 22.806], [3.17, 9.139, 20.796], [6.049, 2.392, 15.83], [8.211, 9.845, 14.049], [1.657, 2.591, 17.868], [0.759, 0.666, 17.246], [8.407, 1.977, 18.645], [7.17, 9.137, 22.383], [1.754, 7.005, 14.758], [8.809, 9.108, 18.524], [4.585, 7.388, 21.279], [10.224, 0.276, 15.454], [2.349, 8.835, 18.928], [0.261, 9.066, 17.576], [7.08, 5.246, 17.441], [5.698, 5.637, 20.994], [3.169, 2.139, 20.797], [0.777, 0.384, 22.809], [3.169, 5.641, 20.797], [5.805, 4.271, 15.379], [8.467, 3.889, 22.758], [8.484, 5.832, 18.614], [1.922, 5.635, 22.384], [6.026, 3.889, 22.808], [0.447, 9.136, 20.996], [7.761, 2.095, 14.573], [7.172, 5.637, 22.384], [1.922, 2.136, 22.384], [4.305, 2.089, 16.74], [7.171, 2.137, 22.384], [0.777, 3.886, 22.812], [3.218, 3.888, 22.752], [7.177, 7.79, 18.552], [1.662, 7.018, 18.846], [8.419, 2.139, 20.8], [3.34, 5.73, 18.539], [9.899, 5.856, 17.101], [3.219, 7.388, 22.755], [9.834, 7.385, 21.284], [4.586, 3.889, 21.28], [9.728, 0.411, 19.114], [9.74, 2.162, 17.174], [4.536, 0.24, 19.151], [0.348, 3.967, 17.099], [0.447, 5.636, 20.997], [0.752, 3.644, 15.249], [2.748, 8.414, 16.992], [4.062, 3.867, 19.132], [0.446, 2.136, 20.999], [5.72, 9.186, 18.454], [6.915, 2.459, 17.524], [9.344, 3.941, 19.046], [0.778, 7.386, 22.809], [1.923, 9.134, 22.383], [9.835, 3.885, 21.285], [4.282, 7.679, 19.156], [8.468, 7.388, 22.758], [8.468, 0.386, 22.756], [2.423, 0.276, 16.126], [6.429, 8.799, 15.028], [4.586, 0.389, 21.281], [1.028, 7.196, 16.635], [5.697, 9.138, 20.993], [5.071, 9.37, 16.5], [8.419, 5.64, 20.799], [1.989, 0.312, 18.839], [6.384, 6.923, 15.492], [10.033, 2.16, 14.075], [2.574, 2.318, 15.11], [5.959, 0.419, 14.46], [2.166, 6.156, 10.544], [0.779, 7.83, 13.897], [3.42, 9.64, 16.338], [2.045, 4.978, 13.998], [4.776, 7.44, 9.995], [8.163, 9.141, 16.382], [7.254, 0.002, 18.611], [9.598, 7.404, 19.257], [2.191, 3.132, 11.928]]}, "structure_after_r2SCAN": {"cell_angstrom": [10.5, 10.5, 28.0], "elements": "Si Si O O Si O Si O O O O O Si O O O Si O O O O Si O O Si O O O O O Si O O O O O O Si O O Si O O O Si O O O O O O Si O Si O O O Si O Si Si O Si Si Si Si Si O Si O Si O O O O Hf O Hf O O Hf O O Hf Hf Hf O Hf Hf O Hf O O O O O O O O Hf Hf O O O Hf Hf O Hf O O O O O Hf O O Hf Hf O O O Hf O O O O O Hf O O O Hf Hf O O O O Hf Hf Hf O O O O O Ag Ag O Ag Be Be Ag Ag O O O Ag", "tags": "1110110010101001010011110011100110001110111001110010000001111010000001102221222211111211211112222121222122122211211222111121112111222122112121211111111111111", "positions_angstrom": [[10.058, 7.475, 11.495], [10.083, 4.486, 11.228], [9.601, 7.534, 9.92], [8.092, 8.083, 7.656], [0.224, 2.882, 8.929], [8.661, 7.692, 12.289], [3.524, 4.917, 7.681], [3.116, 3.634, 6.737], [2.883, 8.117, 9.76], [4.098, 6.416, 5.189], [4.241, 3.247, 11.495], [0.769, 2.7, 5.76], [0.458, 0.172, 10.025], [2.774, 8.664, 6.159], [2.64, 6.227, 7.322], [7.732, 1.28, 9.483], [5.498, 5.743, 5.822], [0.252, 4.279, 9.731], [1.29, 6.825, 5.234], [4.812, 10.078, 5.753], [2.362, 5.501, 16.853], [4.758, 3.524, 10.024], [0.767, 8.272, 12.167], [2.021, 0.095, 10.581], [6.309, 0.128, 5.948], [5.06, 5.32, 7.328], [6.256, 8.468, 12.958], [4.996, 6.12, 16.763], [3.583, 4.435, 9.23], [6.863, 2.955, 7.391], [2.055, 2.389, 6.716], [5.217, 2.178, 9.194], [0.173, 3.356, 12.156], [10.346, 6.828, 7.575], [1.585, 2.335, 8.274], [8.13, 5.674, 8.669], [9.602, 10.115, 10.74], [8.077, 0.243, 10.68], [7.74, 1.128, 11.986], [6.619, 6.899, 5.765], [9.678, 9.632, 15.002], [10.409, 1.69, 9.934], [6.772, 6.794, 10.76], [3.594, 10.123, 8.188], [2.75, 7.057, 5.928], [8.464, 4.65, 11.083], [6.097, 4.452, 9.972], [7.191, 9.371, 10.682], [6.418, 1.572, 5.188], [9.166, 7.465, 5.334], [0.116, 5.94, 11.712], [3.431, 10.082, 6.582], [10.021, 4.987, 5.823], [7.791, 7.989, 6.048], [2.642, 0.963, 6.218], [6.151, 4.342, 5.214], [6.517, 0.387, 7.532], [6.394, 5.786, 16.057], [0.901, 9.774, 8.7], [2.472, 9.583, 9.299], [7.738, 0.99, 13.58], [9.66, 3.036, 7.743], [7.384, 5.36, 10.111], [9.029, 7.041, 8.495], [10.364, 6.546, 5.964], [6.956, 3.012, 5.758], [6.589, 1.735, 8.418], [8.534, 3.008, 5.361], [9.867, 3.431, 6.169], [10.518, 8.29, 14.759], [7.203, 8.106, 11.723], [7.341, 9.453, 5.495], [6.445, 7.602, 22.507], [8.838, 9.351, 20.5], [3.638, 0.601, 22.455], [3.85, 2.189, 18.241], [6.116, 2.352, 20.696], [10.255, 0.598, 20.985], [6.445, 0.602, 22.507], [3.588, 9.353, 20.498], [6.456, 2.618, 15.576], [8.55, 10.018, 13.822], [2.082, 2.786, 17.52], [1.177, 0.872, 16.962], [8.84, 2.198, 18.347], [7.589, 9.351, 22.085], [2.118, 7.171, 14.456], [9.235, 9.316, 18.253], [5.003, 7.602, 20.98], [10.613, 0.389, 15.203], [2.749, 9.028, 18.645], [0.682, 9.26, 17.313], [7.48, 5.423, 17.203], [6.116, 5.851, 20.695], [3.587, 2.353, 20.498], [1.196, 0.598, 22.511], [3.587, 5.855, 20.498], [6.238, 4.496, 15.075], [8.886, 4.102, 22.459], [8.917, 6.028, 18.326], [2.341, 5.849, 22.085], [6.445, 4.103, 22.509], [0.866, 9.35, 20.697], [8.198, 2.287, 14.37], [7.59, 5.851, 22.086], [2.341, 2.349, 22.085], [4.699, 2.314, 16.442], [7.59, 2.35, 22.086], [1.195, 4.1, 22.513], [3.636, 4.101, 22.454], [7.588, 7.998, 18.296], [2.063, 7.216, 18.571], [8.837, 2.353, 20.501], [3.762, 5.941, 18.241], [10.308, 6.047, 16.806], [3.637, 7.602, 22.456], [10.253, 7.599, 20.986], [5.004, 4.102, 20.981], [10.164, 0.629, 18.814], [10.154, 2.366, 16.851], [4.96, 0.475, 18.867], [0.774, 4.163, 16.746], [0.865, 5.849, 20.699], [1.2, 3.903, 14.915], [3.136, 8.583, 16.694], [4.47, 4.084, 18.831], [0.865, 2.35, 20.7], [6.151, 9.402, 18.238], [7.32, 2.671, 17.27], [9.766, 4.138, 18.759], [1.197, 7.599, 22.51], [2.342, 9.348, 22.084], [10.253, 4.099, 20.986], [4.689, 7.888, 18.863], [8.886, 7.602, 22.46], [8.887, 0.6, 22.458], [2.82, 0.457, 15.827], [6.77, 8.995, 14.851], [5.005, 0.603, 20.982], [1.42, 7.385, 16.367], [6.116, 9.352, 20.695], [5.443, 9.551, 16.295], [8.837, 5.854, 20.5], [2.421, 0.516, 18.533], [6.874, 7.119, 15.265], [10.616, 2.109, 13.889], [2.996, 2.427, 14.702], [6.333, 0.652, 14.343], [2.454, 6.271, 11.153], [1.07, 7.935, 13.648], [3.808, 9.814, 16.064], [2.739, 5.193, 13.829], [4.81, 7.451, 10.056], [8.553, 9.327, 16.156], [7.682, 0.218, 18.34], [10.018, 7.608, 18.964], [2.262, 3.26, 11.925]]}, "run_times": ["melt and quench of 2 cells with the learned potential PET-MAD, 64 runs (157 atoms): 2,013 to 5,368 s each on 4 vCPUs (AMD EPYC, Intel Xeon).", "r²SCAN relaxation, 124 runs (157 atoms): 107 to 749 s each on 16 vCPUs (AMD EPYC, Intel Xeon).", "HSE06 single point, 4 runs (157 atoms): 592 to 692 s each on 16 vCPUs (AMD EPYC)."]}